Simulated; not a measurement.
{"step": "HCOOH* → HCOO* + H*", "covered_by": "(EtCp)*, 3 in the cell, or 1.6 a nm²", "abbreviations": {"EtCp": "ethylcyclopentadienyl, C7H9"}, "face": "Ir(211)", "about": "Part of a network of reactions for the thermal atomic layer deposition of Ir on itself. The slab was cut from the crystal at rev-vdW-DF2's lattice (a = 3.859 Å), and is 8.5 Å thick, with its lowest 50% of atoms held. It has (111) terraces three atoms wide, between (100) steps. In rev-vdW-DF2's tests of this slab with Cl, CO and an adatom, a finer k-mesh than the energies' moved an energy of adsorption by up to 0.008 eV (0.4%), a wider cell (where the site was the same) by 0.009 eV (0.5%), and more held layers by 0.02 eV (1.2%), where the percentages are of those energies' mean size.", "method": "Plane-wave PAW DFT in our DFT code. rev-vdW-DF2 made the structures and vibrations, from starts that learned potentials proposed, and r²SCAN+rVV10, optB88-vdW and RPBE are single points on those structures. optB88-vdW is close kin to rev-vdW-DF2, so their agreement shows little. RPBE has no dispersion, so it binds large fragments too weakly, to the slab and to each other. A star marks what is adsorbed. Energies are electronic, with no zero-point energy unless they say so. PET-MAD ran with D3 dispersion. The slab is Ir120, with its lowest 60 atoms held, in a cell of 1.82 nm² by 25 Å, with a dipole correction. Its k-mesh is 2×2 shifted for structures and 2×2 shifted for energies, which are extrapolated from a Gaussian smearing of 0.2 eV. Each energy had a search for lower electronic states. rev-vdW-DF2's also tested for a magnet, and the other methods have spin only where it found one. In a bond or a structure the slab's atoms are marked (s) and the layer's (l), and z is from the slab's highest atom under the layer alone. Atoms count as bonded within 1.22 times the sum of their covalent radii plus 0.1 Å, and hollows of different stacking aren't told apart. Wavenumbers are with the slab held still, so by the reduced mass the stretch of a bond to one of its atoms is too low, by up to about half where that atom is much the lighter. The layer is held still too, so the stretch of a heavy atom's bond to one of its light atoms can be several times too low. The layer's copies are spectators, and whatever the equation names is added to them. Every structure has that same count, which stay whole on the slab but are arranged anew, and its energy is taken against the layer alone, as its own search arranged it, which needn't be the lowest way. What is added can squeeze the spectators into the rest of a small cell, which can cost more than on a wide face at this coverage. Only a metal atom that is added, bare or in a complex, may bond to spectators, and not if one of its ligands is their like. Any other bond to one counts as another species, and so as another step. Whether such a layer would form, or last at a process's temperature, isn't tested here. Each reactant and product is at its lowest found, in a cell of its own with the whole layer.", "the_layer_alone_in_rev-vdW-DF2": {"copies_by_their_bonds": {"C to 1 Ir (×5)": 2, "C to 1 Ir (×4)": 1}}, "search": "The learned potential PET-MAD began 18 scans and 40 guesses with the bonds half made, tried tops in 112 further arrangements of the spectators, and refined the lowest. DFT tried 3 of its lowest paths, and a lower one may exist. Moves between sites, of the spectators too, are taken to be faster than the step.", "known_errors": ["Against 15 barriers of small molecules on Ru, Rh, Ir and NiAl, derived from measurements (three are those of functionals that match molecular beams, one of them RPBE), the mean absolute error was 0.41 eV (46% of the mean size) in rev-vdW-DF2, 0.50 (55%) in r²SCAN+rVV10, 0.35 (39%) in optB88-vdW and 0.16 (18%) in RPBE. On average rev-vdW-DF2 put the 7 from the gas 0.56 eV (77%) too low, the 5 splittings on the surface 0.29 eV (31%) too low and the 3 recombinations 0.28 eV (22%) too high. In rev-vdW-DF2, 29 differences between them of over 0.2 eV (0.87 on average) were 58% off, and 86% had the right sign. So rev-vdW-DF2 missed our pass mark (0.2 eV and 25%, with differences under 50% off and 85% right in sign). RPBE met it. Trends between faces are barely tested. No measured case had a halogen, a precursor or a large ligand, or was on Mo or a silicide.", "That check is of clean faces. Among spectators only two values were checked, water's binding among O on Ru and CO's barrier to burning among O on Rh (with 0.44 of a layer, against the measured 0.5), and the mean absolute error was 0.18 eV (20% of the mean size) in rev-vdW-DF2, 0.33 (37%) in r²SCAN+rVV10, 0.18 (21%) in optB88-vdW and 0.27 (30%) in RPBE. These are too few for a pass.", "A lower arrangement may exist. A fragment that is no step's reactant has seldom had such a start.", "Of 161 random states and tops on covered faces, a search twice as long from another seed found one lower by over 0.1 eV for 29 (18%), by 1.12 eV at most, and only a higher one for 25. It found one for 1 of the 2 that had none.", "In 14 random cases with no spin in the narrower cells, VASP's r²SCAN+rVV10 gave the saddles' heights over their two ends within 0.008 eV of this program's on average (1.0% of their mean size), and 0.04 eV at worst."], "outcome": "The top is a saddle that was converged on DFT's forces, with a negative curvature along its mode. DFT relaxations from its two sides gave the structures before and after it. Those could stop at 0.05 eV/Å, so either may be a shelf and no true minimum.", "top_above_the_reactants_eV": {"covered": {"rev-vdW-DF2": 0.11, "r²SCAN+rVV10": 0.13, "optB88-vdW": 0.11, "RPBE": 0.07, "range": "0.06 eV, 57% of their mean size (0.02 eV without RPBE)"}, "clean": {"rev-vdW-DF2": 0.24, "r²SCAN+rVV10": 0.28, "optB88-vdW": 0.24, "RPBE": 0.2}}, "top_above_the_free_molecule_eV": {"covered": {"rev-vdW-DF2": -0.98, "r²SCAN+rVV10": -1.18, "optB88-vdW": -1.01, "RPBE": -0.25, "range": "0.93 eV, 109% of their mean size (0.20 eV without RPBE)", "signs": "agree"}, "clean": {"rev-vdW-DF2": -0.87, "r²SCAN+rVV10": -1.07, "optB88-vdW": -0.89, "RPBE": -0.27}}, "top_above_the_products_eV": {"covered": {"rev-vdW-DF2": 1.32, "r²SCAN+rVV10": 1.51, "optB88-vdW": 1.31, "RPBE": 1.25, "range": "0.26 eV, 19% of their mean size (0.20 eV without RPBE)"}, "clean": {"rev-vdW-DF2": 1.44, "r²SCAN+rVV10": 1.64, "optB88-vdW": 1.41, "RPBE": 1.33}}, "reaction_energy_eV": {"covered": {"rev-vdW-DF2": -1.21, "r²SCAN+rVV10": -1.38, "optB88-vdW": -1.2, "RPBE": -1.18, "range": "0.20 eV, 16% of their mean size (0.18 eV without RPBE)", "signs": "agree"}, "clean": {"rev-vdW-DF2": -1.2, "r²SCAN+rVV10": -1.36, "optB88-vdW": -1.18, "RPBE": -1.13}}, "rise_of_the_top_from_the_clean_face_eV": {"rev-vdW-DF2": -0.1, "r²SCAN+rVV10": -0.11, "optB88-vdW": -0.12, "RPBE": 0.03, "range": "0.15 eV, of values near zero (0.02 eV without RPBE)", "signs": "too near zero to tell"}, "rates": {"about": "By transition-state theory, at kT/h over the highest in free energy of the top and the two sides, with no tunnelling, diffusion or count of equivalent paths. Where two fragments meet, a constant is per site, and is to be multiplied by both coverages. The adsorbate's atoms vibrate harmonically on a rigid slab, with imaginary modes and those under 50 cm⁻¹ raised to that, which understates the entropy of what is loosely bound. They leave out the layer's own vibrations and the entropy of its arrangements.", "°C": [200, 300, 400], "forward": {"rev-vdW-DF2_zero_point_change_to_the_top_eV": -0.17, "rev-vdW-DF2_prefactor_over_the_top_at_300_°C_per_s": "5.8e+12", "log10_rate_constant_per_s": {"rev-vdW-DF2": [13.0, 13.1, 13.1], "r²SCAN+rVV10": [13.0, 13.0, 13.1], "optB88-vdW": [13.0, 13.1, 13.1], "RPBE": [13.0, 13.1, 13.1], "range": [0.0, 0.1, 0.0], "range_without_RPBE": [0.0, 0.1, 0.0]}}, "backward": {"rev-vdW-DF2_zero_point_change_to_the_top_eV": -0.07, "rev-vdW-DF2_prefactor_over_the_top_at_300_°C_per_s": "2.8e+13", "log10_rate_constant_per_s": {"rev-vdW-DF2": [-0.3, 2.3, 4.0], "r²SCAN+rVV10": [-2.0, 0.8, 2.7], "optB88-vdW": [-0.1, 2.4, 4.1], "RPBE": [0.1, 2.5, 4.3], "range": [2.1, 1.7, 1.6], "range_without_RPBE": [1.9, 1.6, 1.4]}}, "from_the_gas": {"about": "Of an ideal gas that is trapped at every collision, and then either leaves or takes this step, on 15 sites a nm². It assumes a free way to where the path begins, which may be a ready hole in the layer, so the real chance may be orders of magnitude lower.", "collisions_per_site_and_s_at_10_Pa": [12000.0, 11000.0, 10000.0], "log10_chance_per_collision_if_the_way_in_is_free": {"rev-vdW-DF2": [0.0, 0.0, 0.0], "r²SCAN+rVV10": [0.0, 0.0, 0.0], "optB88-vdW": [0.0, 0.0, 0.0], "RPBE": [-0.8, -1.1, -1.3], "range": [0.8, 1.1, 1.3], "range_without_RPBE": [0.0, 0.0, 0.0]}}}, "in_rev-vdW-DF2": {"apart": {"HCOOH*": "O to 1 Ir", "H*": "H to 2 Ir", "HCOO*": "O to 1 Ir (×2)"}, "along_the_path": {"before": {"eV_against_the_top_on_the_structures_mesh": -0.08, "parting_O4–H5_Å": 1.02, "bonded": "O to 1 Ir"}, "top": {"eV_against_the_top_on_the_structures_mesh": 0.0, "parting_O4–H5_Å": 1.29, "bonded": "O to 1 Ir; H to 1 Ir"}, "after": {"eV_against_the_top_on_the_structures_mesh": -0.25, "parting_O4–H5_Å": 2.94, "bonded": "O to 1 Ir; H to 1 Ir"}}, "at_the_top": {"bonds_to_the_slab_Å": {"O1–Ir(s)": [2.1], "H5–Ir(s)": [1.8]}, "own_bonds_Å": {"O1–C2": 1.27, "C2–H3": 1.11, "C2–O4": 1.27}, "bader_charge_e": -0.24, "bader_charges_e": {"O1": -1.1, "C2": 1.57, "H3": 0.07, "O4": -1.07, "H5": 0.3}, "work_function_eV": {"the_layer_alone": 4.12, "with_it": 4.04}, "wavenumbers_cm-1": "768i 49 90 105 271 298 374 705 738 956 985 1289 1336 1579 2923", "to_the_nearest_spectators_Å": ["O1–H(l) 2.61", "O1–H(l) 2.72", "O4–H(l) 3.03"], "structure_Å": "O1 0.00 0.00 2.02; C2 0.48 0.95 2.72; H3 0.75 0.67 3.76; O4 0.68 2.15 2.39; H5 0.10 2.43 1.27; Ir(s) -0.41 0.02 -0.04; Ir(s) -1.01 2.65 -0.12; H(l) -1.34 -2.24 2.18; H(l) -2.64 0.01 2.69; H(l) 2.30 4.66 1.86"}}, "notes": ["Some of the clean face's values are from a cell of another width."], "doubts": ["The barrier to getting through the layer from the gas has no estimate here, and may be what limits this step."], "run_times": ["a search for a fragment's layers with the learned potential PET-MAD (280 atoms): 9,107 s on 16 vCPUs (Intel Xeon).", "anneals by molecular dynamics, and relaxations with a learned potential, and not DFT (168 atoms): 125 s on one shared H100.", "relaxations with a learned potential, and not DFT (168 atoms): 2 s on one shared H100.", "rev-vdW-DF2 relaxation of a slab in our DFT code, 4 runs (168 atoms): 484 to 1,137 s each on 16 vCPUs (AMD EPYC).", "rev-vdW-DF2 single point on a slab in our DFT code, with a search for lower electronic states, 4 runs (168 to 173 atoms): 85 to 658 s each on 16 vCPUs (AMD EPYC, Intel Xeon).", "a search for a fragment's poses with the learned potential PET-MAD (125 atoms): 1,403 s on 16 vCPUs (Intel Xeon).", "a search for a step's saddles with the learned potential PET-MAD, 2 runs (125 to 173 atoms): 1,883 to 3,964 s each on 16 vCPUs (AMD EPYC).", "a search for a fragment's poses among spectators with the learned potential PET-MAD (173 atoms): 1,139 s on 16 vCPUs (Intel Xeon).", "rev-vdW-DF2 search for a saddle and its ends in our DFT code, with the learned potential PET-MAD choosing the steps (173 atoms): 3,169 s on 16 vCPUs (Intel Xeon).", "r²SCAN+rVV10 single point on a slab in our DFT code, with a search for lower electronic states, 2 runs (168 to 173 atoms): 400 to 577 s each on 16 vCPUs (AMD EPYC, Intel Xeon).", "optB88-vdW single point on a slab in our DFT code, with a search for lower electronic states, 2 runs (168 to 173 atoms): 230 to 319 s each on 16 vCPUs (Intel Xeon).", "RPBE single point on a slab in our DFT code, with a search for lower electronic states, 2 runs (168 to 173 atoms): 66 to 91 s each on 16 vCPUs (AMD EPYC, Intel Xeon).", "rev-vdW-DF2 force constants of an adsorbate by finite differences in our DFT code (173 atoms): 1,701 s on 16 vCPUs (AMD EPYC)."]}